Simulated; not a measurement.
{"formula": "TaMnIr2", "space_group": "I4/mmm", "property": "plasma frequency and Fermi velocity", "method": {"name": "r²SCAN", "program": "The DFT code and BoltzTraP2 26.3.1", "known_error": "In our tests on 28 metals, its plasma frequencies missed the measured ones by 13% in the median and were mostly too high, most of all in the magnets Fe and FeSn, at 1.7 and 2.6 times the measured."}, "notes": ["BoltzTraP2 interpolated the bands from 10005 irreducible k-points. The sums over the Fermi surface are at 300 K, without spin–orbit coupling. The plasma frequency is Drude's, unscreened. All electrons are taken to have one mean free path λ, which isn't calculated. Correlations that make electrons heavier are left out.", "These are the figures of the magnetic order that is given, and can change much with that order.", "The remaining notes are on the crystal's structure and ground state.", "r²SCAN can give a metal moments that are too large, or that the real one lacks, and can choose the wrong order."], "values": {"plasma_frequency_eV": 2.33, "rms_fermi_velocity_1e5_m_per_s": 3.54, "resistivity_times_mean_free_path_1e-16_ohm_m2": 36.4, "lowest_plasma_frequency_eV": 1.93, "highest_plasma_frequency_eV": 2.96, "resistivity_times_mean_free_path_along_best_axis_1e-16_ohm_m2": 22.4, "resistivity_times_mean_free_path_along_worst_axis_1e-16_ohm_m2": 52.9}, "structure": {"cell": {"a": 4.111, "c": 7.132}, "sites": [["Ta", "2a", 0, 0, 0], ["Mn", "2b", 0, 0, 0.5], ["Ir", "4d", 0, 0.5, 0.25]], "relaxed_in": "r²SCAN", "starting_structure": "a calculated one from the Alexandria database"}, "ground_state": {"method": "r²SCAN", "program": "dft", "energy_above_hull_meV_per_atom": 0, "magnetic_order": "antiferromagnetic"}, "notes_on_the_results": {"notes": ["The plasma frequency is 1.93 eV in the ab plane and 2.96 along c, with a root mean square of 2.33. On their own k-mesh, these sums have 0.25 states per eV and atom at the Fermi level.", "The resistivity times λ is 52.9 × 10⁻¹⁶ Ω m² in the ab plane and 22.4 along c, with a harmonic mean of 36.4."]}, "run_times": {"this_property": ["r²SCAN single point with band energies, 51 runs (16 atoms, 864 k-points, spin-polarised): from 37 s (bands at 89 k-points) to 2.7 min (bands at 374 k-points) on 16 vCPUs, summing to 82 min.", "BoltzTraP2, band interpolation and Boltzmann transport, 5 runs (16 atoms): from 4 s (18 bands, 38 irreducible k-points) to 17 s (20 bands, 1,391 irreducible k-points) on 4 vCPUs (AMD EPYC), summing to 36 s.", "BoltzTraP2, band interpolation and Boltzmann transport, 2 runs (16 atoms, 20 bands): 62 s (3,738 irreducible k-points) and 6.9 min (10,005 irreducible k-points) on 32 vCPUs (AMD EPYC).", "Together these used 26 vCPU-hours."]}}